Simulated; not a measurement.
{"formula": "C2H6OS", "space_group": "P2_1/c", "property": "effective masses", "method": {"name": "r²SCAN+rVV10 without spin–orbit coupling or phonons, as the bare bands' conductivity masses, averaged over each edge's carriers at 300 K", "program": "The DFT code and BoltzTraP2 26.3.1"}, "notes": ["A carrier's mass is the harmonic mean over directions.", "The distance to the next band is the least at one k-point, among the states within 0.1 eV of the edge.", "A density-of-states mass gives the effective density of states at 300 K, and can lie under the conductivity mass where a band isn't parabolic.", "The remaining notes are on the crystal's structure and ground state.", "In a crystal of molecules, the gap in r²SCAN+rVV10 was typically 35 to 45% narrower than by G₀W₀ in our tests."], "caution": "Some of these results are doubtful; see the notes after them.", "values": {"electron_mass_mₑ": 0.95, "electron_masses_by_direction_mₑ": {"at 2° from [101]": 1.1, "across that direction": 0.89}, "electron_density_of_states_mass_mₑ": 0.93, "effective_density_of_conduction_states_at_300_K_per_cm3": 2.2e+19, "conduction_bottom_at": "Γ", "distance_to_the_next_conduction_band_eV": 0.39, "hole_mass_mₑ": 22, "hole_masses_by_direction_mₑ": {"at 15° from the normal to the bc plane": 11, "along b": 36, "at 15° from c": 45}, "hole_density_of_states_mass_mₑ": 19, "effective_density_of_valence_states_at_300_K_per_cm3": 2.1e+21, "valence_top_at": "Γ", "distance_to_the_next_valence_band_eV": 0.0}, "structure": {"cell": {"a": 5.199, "b": 6.662, "c": 10.977, "beta": 94.75}, "sites": [["C", "4e", 0.1812, 0.069, 0.3728], ["C", "4e", 0.2082, 0.669, 0.4088], ["H", "4e", 0.0026, 0.17, 0.0993], ["H", "4e", 0.0281, 0.5505, 0.1347], ["H", "4e", 0.2354, 0.1972, 0.3187], ["H", "4e", 0.2591, 0.0811, 0.4681], ["H", "4e", 0.2807, 0.5244, 0.3804], ["H", "4e", 0.2841, 0.707, 0.5017], ["O", "4e", 0.394, 0.1305, 0.6684], ["S", "4e", 0.3168, 0.6464, 0.8051]], "relaxed_in": "r²SCAN+rVV10", "starting_structure": "a measured one, of the deuterated compound, from the Crystallography Open Database"}, "ground_state": {"method": "r²SCAN+rVV10", "program": "dft", "energy_above_hull_meV_per_atom": 153, "magnetic_order": "none"}, "notes_on_the_results": {"on_the_method": {"known_error": "We have no test on crystals of molecules or on bands as narrow as its holes', whose masses depend strongly on the functional, and whose real carriers often hop as small polarons."}}, "run_times": {"this_property": ["r²SCAN+rVV10 single point with band energies, 7 runs (40 atoms, 30 k-points): from 6 s (bands at 12 k-points) to 34 s (bands at 256 k-points) on 16 vCPUs, summing to 97 s.", "BoltzTraP2, band interpolation and Boltzmann transport (40 atoms, 6 bands, 502 irreducible k-points): 15 s on 4 vCPUs (AMD EPYC).", "Together these used 27 vCPU-minutes."]}}